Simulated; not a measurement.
{"property": "binding energies and charge levels of a defect pair", "host": "3C-SiC", "formula": "SiC", "space_group": "F-43m", "defect": "Al on a site of Si next to B on a site of C", "symbol": "Al_Si–B_C", "method": "The defects' values and the gaps are calculated by DFT, and not measured. The main ones are the hybrid HSE06's, with r²SCAN's beside them where those were obtained. The program is the DFT code, a plane-wave PAW code, at 420 eV, with one mean-value k-point in each supercell. In every functional the cell is held at r²SCAN's lattice, and the host's sites and the distances between them are r²SCAN's. At each charge r²SCAN relaxed many starts in the small cell (sites, bonds made or broken, spins and random moves), and the best of those in the main cell. HSE06 then relaxed the best few at the charges that might be stable, with further starts where a carrier might settle on one atom. In the main cell the lowest states' energies add r²SCAN's change from that k-point to a 2×2×2 mesh. Charged cells have Kumagai and Oba's correction (Phys. Rev. B 89, 195205), by our own code, with the static permittivity. Band edges are the perfect crystal's in the same functional, a hybrid's from a coarse mesh plus r²SCAN's change to a fine one, and they aren't shifted to the measured gap. As a check of the size, r²SCAN's lowest structures were relaxed again in the large cell. There is no spin–orbit coupling, dispersion term or vibrational energy. Each run's spin is collinear and fixed. Open shells with no net spin were tried only on dangling bonds in a covalent crystal, or where some moments had turned over by themselves. Holes on separate anions were mostly tried only with parallel spins, so their net spin is undecided.", "known_error": "Against 60 measured levels of pairs, most of them in Si and none a deep one in an oxide, this method's HSE06 missed by 0.09 eV on average and by at most 0.42, so close levels or spins may be in the wrong order, and 14 of the 60 came out metastable or at or beyond a band's edge. Against 18 measured binding energies HSE06 missed by 0.21 eV on average and by at most 0.74, nearly always binding too strongly. Other functionals' values weren't checked against measurements. Levels in wide-gap oxides and nitrides are probably less sure, since they move with the share of exact exchange. The large cell moved about 95% of r²SCAN's levels and bindings by 0.09 eV or less, though it tends to move a layered host's further. Searching 61 defects again, with three times the random moves, found a lower state in HSE06 for 5 of them, by 0.2 to 0.5 eV, and at 7 of 183 stable charges.", "definitions": "The two parts are nearest neighbours of their kinds of site, and an interstitial lies beside its partner or on an atom beside it. A binding energy is the separate parts' energy less the pair's, so it's positive where they attract. At a fixed charge the parts share it in the cheapest way that their counted states allow, which may leave a hole (h⁺) or an electron (e⁻) to the crystal. At a given Fermi level each has its own stable charge, and electrons come and go at that level. A neutral defect is the lowest of its neutral state and its charged ones with their carriers given to the crystal, at the band's edge or self-trapped. Each charge has the lowest sites, shape and spin that were found for it, so a level may join states on unlike sites. Levels are thermodynamic. Stable charges, structures and unlabelled values are HSE06's. A level at or just beyond an edge is of a localised state, and may lie inside the real gap, above all where HSE06's is too narrow. Another functional's values are for the same charges, from its own valence band, and may lie outside its own gap. They're left out where no such state was obtained in it, or its lowest isn't counted. A state isn't counted if a carrier has over 30% of its weight spread on the far half of the atoms, so shallow, hydrogen-like levels are missing, and such a donor or acceptor shows as charged across the gap. Nor is one in which the host breaks down at an extreme charge, by joining its anions with more holes than the parts bring or by further atoms leaving their sites, though most that have a milder charge's shape do count, as do most pairs with v_O at +2. Such states weren't searched in full. A state's energy is its cell's less the perfect cell's, with its electrons exchanged at the valence band's top and no reservoir for its atoms. Its nearest atoms are in Å from its middle. An atom's moment is the spin in its share of the cell, which can be a neighbour's dangling bond's. A small v is a vacancy.", "notes_with_values_in_HSE06_unless_they_name_another_method": ["Some of these results are doubtful; see the notes after them."], "band_gap_eV": {"HSE06": 2.23, "r2SCAN": 1.71}, "binding_energies": {"at_fixed_charge": [{"reaction": "Al_Si(0) + B_C(0) → Al_Si–B_C(0)", "binding_eV": {"HSE06": 1.11}}, {"reaction": "Al_Si(-1) + B_C(0) → Al_Si–B_C(-1)", "binding_eV": {"HSE06": 0.33, "r2SCAN": 0.23, "r2SCAN_in_the_large_cell": 0.22}}, {"reaction": "Al_Si(-1) + B_C(-1) → Al_Si–B_C(-2)", "binding_eV": {"HSE06": -1.03, "r2SCAN": -1.04, "r2SCAN_in_the_large_cell": -1.05}}], "by_fermi_level_in_HSE06": [{"fermi_level": "the valence band's top", "reaction": "Al_Si(0) + B_C(+1) + e⁻ → Al_Si–B_C(0)", "binding_eV": {"HSE06": 0.94}}, {"fermi_level": "mid-gap", "reaction": "Al_Si(-1) + B_C(-1) → Al_Si–B_C(-1) + e⁻", "binding_eV": {"HSE06": -0.12}}, {"fermi_level": "the conduction band's bottom", "reaction": "Al_Si(-1) + B_C(-1) → Al_Si–B_C(-2)", "binding_eV": {"HSE06": -1.03}}], "between_neutral_defects_in_HSE06": {"binding_eV": {"HSE06": 1.11}, "with_their_carriers_in_the_crystal": []}, "further_apart_in_r2SCAN": {"charge": -2, "about": "Some pairings beyond nearest neighbours, on the nearest pair's kinds of site, each relaxed once at its spin, with no search. A negative energy means that it's bound more strongly.", "pairings": [{"sites_apart_Å": 3.61, "energy_above_the_nearest_pair_eV": {"r2SCAN": -0.71}}]}}, "stable_charges_in_HSE06": [0, -1, -2], "charge_transition_levels": [{"transition": "(0/-1)", "above_valence_band_eV": {"HSE06": 1.02, "r2SCAN": 0.64, "r2SCAN_in_the_large_cell": 0.65}, "below_conduction_band_in_HSE06_eV": 1.21}, {"transition": "(-1/-2)", "above_valence_band_eV": {"HSE06": 2.03, "r2SCAN": 1.69, "r2SCAN_in_the_large_cell": 1.7}, "below_conduction_band_in_HSE06_eV": 0.2}], "levels_at_or_just_beyond_an_edge_in_HSE06": [{"transition": "(+1/0)", "above_valence_band_eV": {"HSE06": -0.03}, "below_conduction_band_in_HSE06_eV": 2.26}], "parts_alone": {"Al_Si": {"stable_charges_in_HSE06": [0, -1], "charge_transition_levels": [{"transition": "(0/-1)", "above_valence_band_eV": {"HSE06": 0.24}, "below_conduction_band_in_HSE06_eV": 1.99}]}, "B_C": {"stable_charges_in_HSE06": [1, 0, -1], "charge_transition_levels": [{"transition": "(+1/0)", "above_valence_band_eV": {"HSE06": 0.17, "r2SCAN": -0.01, "r2SCAN_in_the_large_cell": 0.03}, "below_conduction_band_in_HSE06_eV": 2.06}, {"transition": "(0/-1)", "above_valence_band_eV": {"HSE06": 0.67, "r2SCAN": 0.41, "r2SCAN_in_the_large_cell": 0.43}, "below_conduction_band_in_HSE06_eV": 1.56}]}}, "states": [{"method": "HSE06, with r²SCAN's change to the finer mesh in its energy", "charge": 1, "stable_for_fermi_levels_eV": null, "net_spin_μB": 1, "structure": "One B lies 0.32 Å from a 4-fold site of C, with 3 Si at 1.93 to 1.97 Å and 1 Al at 2.39 Å. One Al lies on a 4-fold site of Si, with 3 C at 1.92 to 1.94 Å and 1 B at 2.39 Å. Those two atoms are 2.39 Å apart. Its largest moments, in μB, are 0.19 on B.", "energy_eV": {"HSE06": 197.269}, "of_which_Kumagai_Oba_correction_eV": 0.111}, {"method": "HSE06, with r²SCAN's change to the finer mesh in its energy", "charge": 0, "stable_for_fermi_levels_eV": [0.0, 1.02], "net_spin_μB": 0, "structure": "One B lies 0.32 Å from a 4-fold site of C, with 3 Si at 1.93 Å and 1 Al at 2.38 Å. One Al lies on a 4-fold site of Si, with 3 C at 1.93 Å and 1 B at 2.38 Å. Those two atoms are 2.38 Å apart.", "energy_eV": {"HSE06": 197.24}, "of_which_Kumagai_Oba_correction_eV": 0, "nearest_atoms": ["B 0.69 -0.68 -0.69", "Al -0.69 0.68 0.69", "Si 1.64 0.69 -1.64", "Si 1.64 -1.63 0.70", "Si -0.70 -1.63 -1.64", "C -1.72 -0.58 1.72", "C -1.71 1.72 -0.59", "C 0.59 1.72 1.71"], "next_state_found": {"method": "HSE06", "higher_by_eV": {"HSE06": 0.47}, "net_spin_μB": 2, "structure": "One B lies on a 4-fold site of C, with 3 Si at 1.92 to 1.98 Å and 1 Al at 2.14 Å. One Al lies on a 4-fold site of Si, with 3 C at 1.95 to 1.96 Å and 1 B at 2.14 Å. Those two atoms are 2.14 Å apart. Its largest moments, in μB, are 0.78 on B and 0.14 on Al."}}, {"method": "HSE06, with r²SCAN's change to the finer mesh in its energy", "charge": -1, "stable_for_fermi_levels_eV": [1.02, 2.03], "net_spin_μB": 1, "structure": "One B lies on a 4-fold site of C, with 3 Si at 1.91 Å and 1 Al at 2.13 Å. One Al lies on a 4-fold site of Si, with 3 C at 1.96 Å and 1 B at 2.13 Å. Those two atoms are 2.13 Å apart. Its largest moments, in μB, are 0.47 on B and 0.15 on Al.", "energy_eV": {"HSE06": 198.259}, "of_which_Kumagai_Oba_correction_eV": 0.157, "nearest_atoms": ["B 0.61 -0.61 -0.61", "Al -0.61 0.61 0.61", "Si 1.64 0.63 -1.64", "Si -0.63 -1.64 -1.64", "Si 1.64 -1.64 0.63", "C -1.71 -0.59 1.71", "C 0.59 1.71 1.71", "C -1.71 1.71 -0.59"]}, {"method": "HSE06, with r²SCAN's change to the finer mesh in its energy", "charge": -2, "stable_for_fermi_levels_eV": [2.03, 2.23], "net_spin_μB": 0, "structure": "One Al lies on a 4-fold site of Si, with 3 C at 1.99 Å and 1 B at 2.00 Å. One B lies on a 4-fold site of C, with 3 Si at 1.88 Å and 1 Al at 2.00 Å. Those two atoms are 2.00 Å apart.", "energy_eV": {"HSE06": 200.288}, "of_which_Kumagai_Oba_correction_eV": 0.617, "nearest_atoms": ["Al 0.58 -0.58 0.58", "B -0.58 0.58 -0.58", "Si -1.63 1.63 0.56", "Si -1.63 -0.56 -1.63", "Si 0.56 1.63 -1.63", "C 1.72 0.58 1.72", "C 1.72 -1.72 -0.58", "C -0.58 -1.72 1.72"]}], "search": {"charges_tried": [-4, -3, -2, -1, 0, 1, 2], "r2SCAN_relaxations_in_the_small_cell": 282, "r2SCAN_relaxations_in_the_main_cell": 16, "HSE06_relaxations": 9}, "host_crystal": {"lattice": "relaxed in r²SCAN", "primitive_cell_Å": ["2.1781 -2.1781 0.0000", "-2.1781 0.0000 -2.1781", "2.1781 2.1781 0.0000"], "atoms_Å": ["Si 0.0000 0.0000 0.0000", "C 1.0891 -1.0891 -1.0891"], "static_permittivity_in_r2SCAN_xx_yy_zz": [9.8, 9.8, 9.8], "supercells": {"small": {"atoms": 90, "nearest_image_Å": 10.2}, "main": {"atoms": 216, "nearest_image_Å": 13.1, "matrix": [[-3, 0, 3], [-3, 0, -3], [-3, -6, -3]], "k_point": [0.23, -0.23, -0.25]}, "large": {"atoms": 512, "nearest_image_Å": 17.4}}}, "notes_on_the_results": {"notes_with_values_in_HSE06_unless_they_name_another_method": ["Al_Si(0) is at one k-point alone, with no change to the finer mesh."]}, "run_times": ["search of many r²SCAN relaxations, four at a time, in the small cell, 11 runs (90 atoms): 390 to 1,039 s each on 16 vCPUs (AMD EPYC, Intel Xeon).", "r²SCAN relaxation, in the main cell, 18 runs: 47 to 151 s each on 8 vCPUs (AMD EPYC).", "HSE06 band edges, in the primitive cell (2 atoms): 6 s on 32 vCPUs (AMD EPYC).", "r²SCAN band edges, in the primitive cell, 2 runs (2 atoms): 4 to 17 s each on 32 vCPUs (AMD EPYC).", "HSE06 relaxation, in the main cell, 10 runs: 5 to 17 s each on one H100.", "r²SCAN single point, in the main cell on 2×2×2 k-points, 11 runs: 61 to 226 s each on 16 vCPUs (AMD EPYC, Intel Xeon).", "r²SCAN single point, in the main cell, 4 runs: 41 to 84 s each on 8 vCPUs (AMD EPYC, Intel Xeon).", "r²SCAN relaxation, in the large cell, 5 runs: 6 to 9 s each on one H100."]}